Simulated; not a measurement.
{"formula": "Fe2Ni3Pd4", "space_group": "C2/m", "property": "magnetocrystalline anisotropy and orbital moments", "method": {"name": "r²SCAN with spin–orbit coupling, in the projected form, by second variation, summed by tetrahedra", "program": "dft", "known_error": "On 20 ferromagnetic metals in our tests, given their measured structures and orders, it had the measured easy direction for 16 and the anisotropy constant within a factor of two for 10, but another order can reverse its sign. r²SCAN has no unique form for spins that can tilt. On 60 random magnets with small cells, in the DFT code but with smearing, older PAW data and coarser k-meshes, the spin–orbit part in its multicollinear form, which we trust less, differed from the projected form's by a median of 21%, and had the other sign for 6. In the projected form, second variation came within 10% of self-consistent runs for 56 of the 58 of those that had both."}, "notes": ["The anisotropy field is 2K/M, the magnetic hardness is √(K/μ₀M²), and the bound on the energy product is for a coercivity as large as that field.", "The anisotropy is for 0 K, and includes the dipolar energy. We haven't tested the orbital moments against measurements.", "An element's sites are numbered as they come in the structure.", "The remaining notes are on the crystal's structure and ground state.", "r²SCAN puts the magnetic metals Cr, Fe and Co too low in energy beside many of their compounds, so one that has been made can seem unstable, most of all where that element is among its competing phases.", "r²SCAN can give a metal moments that are too large, or that the real one lacks, and can choose the wrong order."], "values": {"anisotropy_constant_MJ_per_m3": 0.31, "anisotropy_energy_meV_per_magnetic_atom": 0.045, "easy_axis": "[0.71 0 1]", "hard_axis": "b", "direction_is_clear_of_the_k_point_error": true, "anisotropy_field_T": 0.79, "magnetic_hardness_parameter": 0.63, "bound_on_the_energy_product_kJ_per_m3": 195, "spin_magnetisation_T": 0.99, "orbital_moments_μB": {"spins along [0.71 0 1]": {"Fe": 0.059, "Ni1": 0.069, "Ni2": 0.061, "Pd1": 0.027, "Pd2": 0.026}, "spins along [1 0 −4]": {"Fe": 0.058, "Ni1": 0.075, "Ni2": 0.067, "Pd1": 0.027, "Pd2": 0.028}}}, "structure": {"cell": {"a": 13.476, "b": 2.721, "c": 7.643, "beta": 123.31}, "sites": [["Fe", "4i", 0.3367, 0, 0.0079], ["Ni", "2a", 0, 0, 0], ["Ni", "4i", 0.1216, 0, 0.6887], ["Pd", "4i", 0.2195, 0, 0.3174], ["Pd", "4i", 0.453, 0, 0.6618]], "relaxed_in": "r²SCAN", "starting_structure": "a calculated one from the Alexandria database"}, "ground_state": {"method": "r²SCAN", "program": "dft", "energy_above_hull_meV_per_atom": 95, "magnetic_order": "ferromagnetic"}, "notes_on_the_results": {"notes": ["Spin–orbit coupling is added to the collinear state by second variation. In r²SCAN the spin moments within atomic spheres are Fe 3.24, Ni1 0.88, Ni2 0.96, Pd1 0.29, Pd2 0.27 μB. The magnetic atoms are taken to be those of Fe, Ni1 and Ni2.", "The easiest direction is [0.71 0 1]. Spins along [1 0 −4] cost 0.045 meV per magnetic atom more, and along b, the hardest, 0.067. The barrier between the first two is K = 0.309 MJ/m³, to within about 0.056 from the k-points and how they are summed.", "In meV per magnetic atom, the energy along [1 0 −4] less that along [0.71 0 1] is made of +0.058 from spin–orbit coupling in second variation with smearing, −0.013 from removing the smearing and −0.001 from the dipolar fields between the atoms (without a sample's shape). Half the change in each element's spin–orbit energy is Fe −0.017, Ni +0.015, Pd +0.061. That splits what two elements cause together equally between them, and would add up to the first part if second order were exact.", "Orbital moments are means over a site's atoms, projected on orthogonalised (Löwdin) atomic orbitals, in second variation, and positive where parallel to the atom's spin.", "The dipolar part is summed over the spin density of the run without spin–orbit coupling. It leaves out each atom's field on itself, taking an atom to be all the points that lie nearest to it.", "In its projected form, r²SCAN sees the spin density only along the direction that is being tested, so a tilt of the spins away from that direction has no exchange field.", "The finest k-mesh has 3,000 points. The directions' energies are summed on it by tetrahedra, which have no smearing but converge more slowly with the k-mesh. The density, the spin and orbital moments and the elements' shares have a Gaussian smearing of 0.1 eV. The PAW data and the cutoff, of 561 eV, are the defaults of the DFT code."]}, "run_times": {"this_property": ["r²SCAN single point (9 atoms, 375 k-points, spin-polarised): 50 s on 8 vCPUs (Intel Xeon).", "NumPy and SciPy, dipolar sum over the spin density: 5 s on 8 vCPUs (Intel Xeon).", "r²SCAN single point with force-theorem magnetic anisotropy, continued from the converged state (9 atoms, 375 k-points, 3,000-point k-mesh for the non-self-consistent bands, spin-polarised): 9.0 min on 8 vCPUs (Intel Xeon).", "Together these used 80 vCPU-minutes."]}}